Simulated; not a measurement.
{"formula": "CdMn3Br8", "space_group": "R-3m", "property": "lattice thermal conductivity", "of": {"temperature_K": 600}, "method": {"name": "the phonons' Boltzmann equation with three-phonon, four-phonon and isotope scattering but none by spins, and wave-like tunnelling between branches, on forces from r²SCAN+U+rVV10", "program": "The DFT code, phono3py 4.13 and FourPhonon 1.3, with our own scripts for the force constants", "known_error": "In our tests near 300 K, some in PBEsol, crystals that were too anharmonic for this method or had imaginary modes came out at 0.3 to 4 times the measured value."}, "notes": ["The crystal is taken as perfectly ordered, and any mixing of its elements on one kind of site, as in a solid solution, would usually lower the conductivity, and greatly if their masses differ widely.", "The forces are those of the antiferromagnetic state that was calculated, at 0 K. Heat that the spins carry is left out, and so is their scattering of phonons. That scattering would lower the lattice's part, above all where the spins are disordered. In our test at 300 K, MnF₂, MnO and MnTe, and NiO and Fe₂O₃ with a U, came out at 0.7 to 1.4 times their measured conductivities, but Cr₂O₃ at 3.4 times.", "An element's sites are numbered in the order in which the structure lists them.", "Wavevectors q are in the reciprocal axes of the conventional cell.", "The remaining notes are on the crystal's structure and ground state.", "In our tests on five chlorides and bromides, the gap in r²SCAN with a U was up to 1.5 eV too narrow.", "r²SCAN+U+rVV10 can choose the wrong magnetic order, or give one to a crystal that really has none."], "caution": "Some of these results are doubtful; see the notes after them.", "values": {"conductivity_W_per_m_K": null}, "structure": {"cell": {"a": 7.788, "c": 18.819}, "sites": [["Cd", "3a", 0, 0, 0], ["Mn", "9e", 0.5, 0, 0], ["Br", "6c", 0, 0, 0.253], ["Br", "18h", 0.1628, 0.8372, 0.5851]], "relaxed_in": "r²SCAN+U+rVV10 (U = 1.7 eV on Mn)", "starting_structure": "a calculated one from the Alexandria database"}, "ground_state": {"method": "r²SCAN+U+rVV10", "program": "dft", "energy_above_hull_meV_per_atom": 3, "magnetic_order": "antiferromagnetic"}, "notes_on_the_results": {"notes": ["The conductivity isn't settled, since in displacements as large as thermal motion's at 600 K the cubic forces are 32.1% of the harmonic ones, and we trust force constants of the lattice at rest only up to 30%. The fitted force constants give no imaginary phonon.", "Its phonons' widths are on average 9.1% of their frequencies, where we trust this perturbation theory only up to 8%. Much of the heat would pass by tunnelling between modes, which this method overestimates in a crystal of weakly bound layers, chains or molecules. The solution itself came to 0.99 W/(m K), as a mean over directions. That and the figures below may be far off, and count as no values. In our tests, crystals that were too anharmonic mostly came out at 0.4 to 0.9 times their measured conductivities, but CuI at 4 times. The force constants were fitted to the forces in 46 randomly displaced supercells, with Born charges found by perturbation theory with PBEsol+U, on the crystal as relaxed in that, with a U of 3.9 eV on Mn.", "By direction, the solution came to 1.31 W/(m K) in the plane of a and b, and 0.35 along c. Across weak bonds the value is the least sure: in three layered crystals, other random supercells moved it by 11 to 24%, and the ratio of the best direction to the worst by up to 37%.", "The heat capacity is 1.50 MJ/(m³ K). In displacements as large as classical thermal motion's, the cubic forces are 32% of the harmonic ones. The strongest bonds set that figure, which says little of a loosely held atom. Over all the modes, most of which carry little heat, the phonons' widths are on average 9.1% of their frequencies. Four-phonon collisions make 16% of the scattering of those that carry the heat.", "Half of the heat is carried by phonons below 33 cm⁻¹, and nine tenths below 79, in a spectrum that reaches 226. Half is carried by free paths of over 9.8 nm, in modes that hold 1.6% of the heat capacity. Half is carried by phonons that are faster than 1.8 km/s, and half by those that live longer than 5.0 ps. These medians follow whichever modes still carry the heat, so more scattering can raise them. Those figures are of the mean over directions. In the worst one, half of the heat is carried by modes that hold 0.25% of the heat capacity, and the carriers' velocities have a median component that way of 1.1 km/s, and their lifetimes a median of 11 ps. In the best, those are 1.1%, 1.5 km/s and 4.3 ps.", "By frequency, in steps of 20 cm⁻¹ from zero, the shares of the heat are 22, 40, 16, 12, 2 and 2%, with 4% above 120. By branch, counted from the lowest at each wavevector, the first 6 carry 18, 26, 24, 7, 3 and 2%, and the other 30 together 20%.", "These are the 8 modes with the largest shares of the heat on this mesh of 729 wavevectors, each with its number of equivalent wavevectors, its frequency, speed and lifetime, and their joint share: branch 3 at q = (1/9, 0, 0), ×6, 19 cm⁻¹, 3.5 km/s, 18 ps, 4.7%; branch 3 at q = (1/9, 0, 1/3), ×6, 22 cm⁻¹, 3.1 km/s, 15 ps, 3.1%; branch 2 at q = (1/9, 0, 0), ×6, 11 cm⁻¹, 2.0 km/s, 32 ps, 2.8%; branch 3 at q = (0, 1/9, 1/3), ×6, 21 cm⁻¹, 3.0 km/s, 12 ps, 2.4%; branch 3 at q = (1/9, 1/9, 1/3), ×12, 34 cm⁻¹, 3.1 km/s, 6.3 ps, 2.1%; branch 2 at q = (0, 1/9, 1/3), ×6, 14 cm⁻¹, 1.8 km/s, 23 ps, 1.7%; branch 2 at q = (1/9, 1/9, 1/3), ×12, 20 cm⁻¹, 2.0 km/s, 11 ps, 1.5%; branch 1 at q = (1/9, 0, 1/3), ×6, 12 cm⁻¹, 1.7 km/s, 21 ps, 1.4%. The modes nearest Γ also stand for the longer waves that the mesh misses, so their shares, and those of the lowest frequencies, depend on the mesh. The four-phonon rates are sampled at random, so the lifetime and share of a mode that is scattered mostly that way can be far off.", "It would be 16% higher without four-phonon scattering, the same with one isotope of each element, and 2% lower by relaxation times, which treat every collision as resisting the flow. Tunnelling between modes gives 21% of it, or 0.21 W/(m K), which is left out of the shares of the heat above. Our own correction for the longest sound waves, which phono3py's mesh samples poorly, gives 7% of the conductivity. In grains of 100 nm, whose walls scatter every phonon, it is 0.87 W/(m K), or 88% as much. That includes 0.21 W/(m K) of tunnelling, which was calculated again with the walls' scattering added to the modes' widths. Of the heat in those grains, tunnelling aside, half is carried below 36 cm⁻¹ and nine tenths below 83, and the lowest three branches carry 64%. With tunnelling, the conductivity within such a grain is 1.16 W/(m K) along a, 1.16 along b and 0.30 along c. Tunnelling isn't calculated again for the mean values without four-phonon scattering and with one isotope of each element, but is held at 0.21 W/(m K).", "By the fitted force constants, the lowest optical mode at Γ is 49 cm⁻¹, with 52% of its kinetic energy on Cd, 36% on Br (26% on Br2 and 10% on Br1) and 12% on Mn; and the lowest mode of the waves that double the cell, at q = (0, 0, 3/2), is 20 cm⁻¹, moving the atoms mostly perpendicular to c, with 68% of its kinetic energy on Br (51% on Br2 and 17% on Br1), 19% on Mn and 13% on Cd. Under 40 cm⁻¹ the fit can be off by tens of cm⁻¹, and can hide a weak instability. A mode can be low because its atoms are heavy, so these shares needn't show which atom is held most loosely.", "At 600 K its phonons are strongly damped. Heat then also shifts their frequencies, which is left out, and can change the value by a third or more.", "A separate calculation of its harmonic spectrum, by frozen waves, found no imaginary mode at its own wavevectors."]}, "run_times": {"this_property": ["Drawing of randomly displaced supercells: 2 s on 4 vCPUs (Intel Xeon).", "r²SCAN+U+rVV10 single point, 50 runs (spin-polarised): from 15 s (72 atoms, 1 k-point) to 1.7 min (120 atoms, 4 k-points) on 16 vCPUs (Intel Xeon), summing to 34 min.", "PBEsol+U single point (24 atoms, 25 k-points, spin-polarised): 25 s on 4 vCPUs (Intel Xeon).", "PBEsol+U relaxation, 2 runs (24 atoms, spin-polarised): 6 s (64 k-points, 2 steps) and 13 s (25 k-points, 7 steps) on 16 vCPUs.", "PBEsol+U single point with band energies, 2 runs (24 atoms, 64 k-points, spin-polarised): 11 s (bands at 3 k-points) and 22 s (bands at 26 k-points) on 16 vCPUs (Intel Xeon).", "PBEsol+U DFPT permittivity and Born charges with their ground state (24 atoms, 25 k-points, further k-points of its own for the field's response, spin-polarised): 1.8 min on 16 vCPUs (Intel Xeon).", "phono3py and FourPhonon, phonon Boltzmann transport with three-phonon scattering and randomly sampled four-phonon processes, after a fit of force constants to given forces (12 atoms, 729 three-phonon q-points): 4.7 min on 16 vCPUs (Intel Xeon).", "Together these used 11 vCPU-hours."]}}